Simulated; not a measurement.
{"formula": "CdZnTe2", "space_group": "R3m", "property": "point defect", "of": {"defect": "interstitial H"}, "method": {"name": "HSE06 supercell at one k-point, with the atoms held where r²SCAN+rVV10 left them after a search in PBEsol, and corrected for its size", "program": "VASP 6.6.1, with our DFT code for the band gap and the permittivities, and pydefect 0.10.1 for the correction", "known_error": "Hydrogen's levels were 0.09 eV from measured ones on average in eight semiconductors."}, "notes": ["Charges from +1 to −1 were calculated, in a supercell of 48 atoms whose images lie 11.8 Å apart. There, at one mean-value k-point, away from Γ, VASP relaxed twelve defect structures with PBEsol, and then, with r²SCAN+rVV10, the best at each charge that the defect held. A relaxation stops, often at its first step in the second functional, once it is predicted to gain under 4 meV more in the first or 8 meV in the second, and that gain is counted. One that runs out of steps may have up to 50 meV left. The size correction (after Kumagai and Oba) uses a static permittivity of 10.5 to 10.7 by axis.", "Only its likeliest places were calculated, so a lower one may have been missed. Only the nearest neighbours are listed, so longer bonds may be left out.", "The remaining notes are on the crystal's structure and ground state.", "The gap in r²SCAN+rVV10 is typically 20 to 30% too narrow, by our tests.", "With spin–orbit coupling a gap in r²SCAN+rVV10 is usually too narrow, so it needn't be nearer the real one than the gap without."], "structure": {"cell": {"a": 4.446, "c": 21.933}, "sites": [["Cd", "3a", 0, 0, 0], ["Zn", "3a", 0, 0, 0.4977], ["Te", "3a", 0, 0, 0.128], ["Te", "3a", 0, 0, 0.6176]], "relaxed_in": "r²SCAN+rVV10", "starting_structure": "a calculated one from the Alexandria database"}, "values": {"host_band_gap_eV": 1.69, "stable_charges": [1, -1], "transition_levels": [{"charges": "+1/-1", "above_valence_band_eV": 1.01, "below_conduction_band_eV": 0.67}]}, "ground_state": {"method": "r²SCAN+rVV10", "program": "our DFT code", "energy_above_hull_meV_per_atom": 21, "magnetic_order": "none"}, "notes_on_the_results": {"notes": ["VASP then ran HSE06 on four of the defect's structures and on the perfect cell, with the atoms held. Those are the states that were stable in r²SCAN or might become so, and the hybrid hasn't tested any other charge. The valence-band top is the perfect cell's highest level, moved by r²SCAN's step from its k-point to the true top, and the gap of 1.7 eV is HSE06's by our DFT code. These values leave out spin–orbit coupling, which narrows the ground state's gap by 0.27 eV.", "As the Fermi level rises through the gap, the defect's charge goes from +1 to −1. (+1/−1) lies 1.01 eV above the valence-band top and 0.67 eV below the conduction-band bottom. It takes more than one electron at once (negative U), and there the charge 0 lies 0.46 eV higher.", "Counting from the valence-band top, the study from r²SCAN+rVV10's energies, in the same gap, has (+1/−1) at 0.87 eV.", "At a charge of +1, it has 1 Te at 1.71 Å and 1 Zn at 2.06 Å. At a charge of −1, it has 1 Zn at 1.62 Å, and one Zn atom has moved 1.1 Å towards it.", "The remaining notes are on the crystal's structure and ground state.", "Another structure of this formula, one from the Materials Project in space group I-42d, lies 18 meV per atom below the crystal."]}, "run_times": {"this_property": ["Our DFT code, r²SCAN single point, 2 runs (4 atoms): 6 s (108 k-points) and 7 s (338 k-points) on 4 vCPUs (AMD EPYC).", "Our DFT code, r²SCAN single point with band energies, 3 runs (4 atoms): from 4 s (108 k-points, bands at 3 k-points) to 15 s (196 k-points, bands at 4 k-points) on 4 vCPUs (AMD EPYC), summing to 27 s.", "Our DFT code, HSE06 single point (4 atoms, 108 k-points): 17 s on 16 vCPUs (AMD EPYC).", "Our DFT code, r²SCAN DFPT Γ-point phonons, permittivity and Born charges with their ground state (4 atoms, 196 k-points, 784-point k-mesh for the density and further k-points of its own for the field's response): 33 s on 16 vCPUs (AMD EPYC).", "pydefect, finite-size charge corrections, 19 runs: 2 to 4 s each on 4 vCPUs (AMD EPYC), summing to 58 s.", "Its runs, timed or not, include those on the perfect crystal, and the semilocal search for the defect's structures."]}}